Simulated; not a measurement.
{"formula": "C18H16Ge", "space_group": "C2/c", "property": "refractive index and optical absorption", "method": {"name": "r²SCAN+rVV10 by independent particles, moved to HSE06's gap, without excitons, local fields, phonons or spin–orbit coupling", "program": "dft", "known_error": "In our tests on three crystals of molecules or rare-gas atoms the refractive index was 6 to 9% too high, partly because their relaxed cells are denser than the measured ones."}, "notes": ["Local fields, which are strong in a molecule or a molecular ion, would lower the index most along its bonds, and can halve the birefringence.", "The onsets rest on HSE06's gap, which is too narrow in such crystals, and leave out excitons, which lower a real edge and so take back much of that error, or reverse it. In our two tests, that gap lay 0.3 and 0.4 eV above the measured edge of absorption.", "The remaining notes are on the crystal's structure and ground state.", "In a crystal of molecules, the gap in r²SCAN+rVV10 was typically 35 to 45% narrower than by G₀W₀ in our tests."], "structure": {"cell": {"a": 16.005, "b": 9.362, "c": 10.882, "beta": 118.17}, "sites": [["Ge", "4e", 0, 0.2413, 0.25], ["C", "8f", 0.0442, 0.3525, 0.1423], ["C", "8f", 0.0981, 0.1199, 0.3771], ["C", "8f", 0.1254, 0.317, 0.8549], ["C", "8f", 0.1349, 0.2713, 0.7404], ["C", "8f", 0.1609, 0.0463, 0.4638], ["C", "8f", 0.1911, 0.4095, 0.9519], ["C", "8f", 0.2104, 0.32, 0.722], ["C", "8f", 0.2236, 0.0869, 0.182], ["C", "8f", 0.2319, 0.0423, 0.0651], ["H", "8f", 0.0133, 0.4212, 0.4291], ["H", "8f", 0.065, 0.2806, 0.0826], ["H", "8f", 0.0669, 0.2788, 0.8697], ["H", "8f", 0.0843, 0.197, 0.666], ["H", "8f", 0.1048, 0.4179, 0.2107], ["H", "8f", 0.1649, 0.0488, 0.1965], ["H", "8f", 0.185, 0.4423, 0.0428], ["H", "8f", 0.2182, 0.2851, 0.6329]], "relaxed_in": "r²SCAN+rVV10", "starting_structure": "a measured one from the Crystallography Open Database"}, "values": {"refractive_index_at_long_wavelengths": 1.81, "electronic_permittivity": 3.29, "refractive_index_at_589_nm": 1.88, "refractive_index_at_589_nm_by_polarisation": {"along b": 1.81, "at 30° from c": 1.82, "at 58° from a": 1.99}, "birefringence_at_long_wavelengths": 0.156, "birefringence_at_589_nm": 0.185, "abbe_number": 17, "onset_of_direct_absorption_at_1_per_μm_eV": 4.45, "onset_above_band_gap_eV": 0.02, "onset_of_direct_absorption_at_10_per_μm_eV": 4.45, "direct_absorption_at_589_nm_per_μm": 0, "efficiency_of_an_ideal_solar_cell_0.5_μm_thick_by_direct_absorption_percent": 0.0}, "ground_state": {"method": "r²SCAN+rVV10", "program": "dft", "energy_above_hull_meV_per_atom": 250, "magnetic_order": "none"}, "notes_on_the_results": {"notes": ["Every transition is moved up by 0.72 eV, which makes the least direct gap 4.45 eV, as in HSE06. The band gap in HSE06 is 4.43 eV, and without phonons nothing is absorbed between the two.", "The transition across r²SCAN+rVV10's least direct gap, at Γ, is allowed: its Kane energy 2|p|²/m is 1.72 eV, as a mean over polarisations. That is summed over the 2 transitions within about 0.03 eV of the lowest. Another strong transition lies only 0.10 eV higher, and isn't counted.", "The polarisations' onsets lie close together: their spread, from where one reaches 1 per μm to where all do, is 0.02 eV.", "Up to 11 eV, the mean ε₂, smoothed by 0.1 eV, has 6 peaks, of which the lowest in energy and the most prominent are 6.1 at 4.6 eV, 3.4 at 5.3 eV, 2.7 at 7.1 eV and 2.4 at 7.6 eV."]}, "run_times": {"this_property": ["HSE06 single point with band energies (70 atoms, 8 k-points, bands at 3 k-points): 44 s on 32 vCPUs (Intel Xeon).", "r²SCAN+rVV10 single point with independent-particle optics (70 atoms, 24 k-points, 12-point k-mesh for the optics, 274 bands, k·p interpolation between the k-points): 53 s on 16 vCPUs (Intel Xeon).", "r²SCAN+rVV10 single point with independent-particle optics (70 atoms, 24 k-points, 1 k-point for the optics, 107 empty bands): 46 s on 16 vCPUs (Intel Xeon).", "Together these used 50 vCPU-minutes."]}}